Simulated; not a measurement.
{"formula": "Sr2CoC4", "space_group": "P-1", "property": "Bader charges", "method": {"name": "r²SCAN, with Bader's analysis of the density", "program": "our DFT code", "known_error": "In our tests on over 100 crystals, our DFT code's and VASP's mean charges of an element differed by 0.01 e in the median, and by about 0.3 e at most, in perchlorates, where our DFT code's match a calculation with all the electrons."}, "notes": ["Sites are numbered by element in the order of the structure's list, and are given only where an element's atoms differ by 0.05 e or more.", "A Bader charge is not an oxidation state: in a salt it's usually smaller, and in an alloy it also counts how the atoms share the space.", "Our own script averages the atoms' charges, and gives any maximum of the density on a bond between two like atoms of a non-metal or metalloid to those atoms.", "The remaining notes are on the crystal's structure and ground state.", "r²SCAN puts the magnetic metals Cr, Fe and Co too low in energy beside many of their compounds, so one that has been made can seem unstable, most of all where that element is among its competing phases.", "In an intermetallic compound, boride, carbide or silicide of a transition metal, the gap in r²SCAN can be too wide as well as too narrow.", "r²SCAN can choose the wrong magnetic order, or give one to a crystal that really has none."], "values": {"mean_charges_e": {"Sr": 1.48, "Co": 0.51, "C": -0.87}, "charges_of_unlike_sites_e": {"C1": -0.92, "C2": -0.85, "C3": -0.81, "C4": -0.9}, "mean_basin_volumes_Å3": {"Sr": 18.3, "Co": 13.3, "C": 15.8}}, "structure": {"cell": {"a": 5.365, "b": 7.059, "c": 7.276, "alpha": 64.21, "beta": 68.86, "gamma": 70.33}, "sites": [["Sr", "2i", 0.143, 0.1865, 0.0351], ["Sr", "2i", 0.3438, 0.4781, 0.3166], ["Co", "2i", 0.2477, 0.0034, 0.4966], ["C", "2i", 0.0392, 0.7614, 0.5758], ["C", "2i", 0.141, 0.5678, 0.6882], ["C", "2i", 0.3671, 0.814, 0.9392], ["C", "2i", 0.4441, 0.9222, 0.7413]], "relaxed_in": "r²SCAN", "starting_structure": "a calculated one from the Alexandria database"}, "ground_state": {"method": "r²SCAN", "program": "our DFT code", "energy_above_hull_meV_per_atom": 106, "magnetic_order": "antiferromagnetic"}, "notes_on_the_results": {"notes": ["The remaining notes are on the crystal's structure and ground state.", "The crystal's relaxation began in space group Ibam with 14 atoms in the primitive cell, and didn't keep that symmetry."]}, "run_times": {"this_property": ["Our DFT code, r²SCAN single point with Bader charges (28 atoms, 100 k-points, spin-polarised): 92 s on 16 vCPUs (Intel Xeon)."]}}